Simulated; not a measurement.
{"formula": "CaLaTe2", "space_group": "R-3m", "property": "plasma frequency and Fermi velocity", "method": {"name": "r²SCAN+rVV10", "program": "The DFT code and BoltzTraP2 26.3.1", "known_error": "In our tests on 28 metals, its plasma frequencies missed the measured ones by 13% in the median and were mostly too high, most of all in the magnets Fe and FeSn, at 1.7 and 2.6 times the measured."}, "notes": ["BoltzTraP2 interpolated the bands from 169 irreducible k-points. The sums over the Fermi surface are at 300 K, without spin–orbit coupling. The plasma frequency is Drude's, unscreened. All electrons are taken to have one mean free path λ, which isn't calculated. Correlations that make electrons heavier are left out."], "structure": {"cell": {"a": 4.489, "c": 22.464}, "sites": [["Ca", "3a", 0, 0, 0], ["La", "3b", 0, 0, 0.5], ["Te", "6c", 0, 0, 0.2537]], "relaxed_in": "r²SCAN+rVV10", "starting_structure": "a calculated one from the Alexandria database"}, "values": {"plasma_frequency_eV": 3.52, "rms_fermi_velocity_1e5_m_per_s": 5.71, "resistivity_times_mean_free_path_1e-16_ohm_m2": 23.7, "lowest_plasma_frequency_eV": 3.16, "highest_plasma_frequency_eV": 3.68, "resistivity_times_mean_free_path_along_best_axis_1e-16_ohm_m2": 21.9, "resistivity_times_mean_free_path_along_worst_axis_1e-16_ohm_m2": 28.1}, "ground_state": {"method": "r²SCAN+rVV10", "program": "dft", "energy_above_hull_meV_per_atom": 40, "magnetic_order": "none"}, "notes_on_the_results": {"notes": ["The plasma frequency is 3.68 eV in the ab plane and 3.16 along c, with a root mean square of 3.52. On their own k-mesh, these sums have 0.47 states per eV and atom at the Fermi level.", "The resistivity times λ is 21.9 × 10⁻¹⁶ Ω m² in the ab plane and 28.1 along c, with a harmonic mean of 23.7."]}, "run_times": {"this_property": ["r²SCAN+rVV10 single point with band energies, 2 runs (4 atoms, 392 k-points): 6 s (bands at 88 k-points) and 17 s (bands at 169 k-points) on 4 vCPUs.", "r²SCAN+rVV10 single point with band energies (4 atoms, 392 k-points, bands at 320 k-points): 9 s on 16 vCPUs (Intel Xeon).", "BoltzTraP2, band interpolation and Boltzmann transport, 2 runs (4 atoms, 2 bands): 3 s (88 irreducible k-points) and 3 s (169 irreducible k-points) on 4 vCPUs (AMD EPYC).", "Together these used 4.3 vCPU-minutes."]}}